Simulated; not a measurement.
{"formula": "La6CuAu5", "space_group": "Immm", "property": "orbital make-up of the electronic states", "method": {"name": "r²SCAN, with Löwdin's projections of the states", "program": "our DFT code", "known_error": "In our tests on 61 crystals, our DFT code and VASP agreed within 0.05 eV on a centre and 1 point on a share nine times in ten, but another choice of orbitals often changes a share by 10 to 60% of itself, and typically moves a centre by 0.1 eV, or by 0.3 for an early metal's d and 0.7 for a metal's p."}, "notes": ["Our DFT code projects the states on free atoms' orbitals, made orthogonal by Löwdin's method, and our own script averages over energy, so counts and shares are approximate.", "A shell's centre is the mean energy of the middle 80% of its filled states, over all its element's atoms, and its marks are the means around their 10% and 90% points. Its count includes its share of the bonds, so a formally empty shell has one too.", "Energies are from the Fermi level, and states are counted down to −12 eV, or −17 for La 5d. A shell may have gaps between its marks, so its centre is a mean and needn't be a level. Weight in a distant band can pull a mark far out, and the centre too.", "Densities of states are of both spins, and are converged to about 5%, except beside narrow peaks and in dips. Those at the Fermi level are averaged over about 0.1 eV, so beside a steep edge they take in its tail.", "The rest of the states lies in shells that aren't named, such as most elements' outer s, or in no orbital, as between the atoms. Most metals' empty p shells aren't projected on, so their neighbours' counts and shares take in part of that weight.", "The d shell of La is wide enough to take in part of the neighbours' states, so its weight in the filled states and at the Fermi level can be too high.", "The f shell of La is empty in the free atom, so its count is mixed in from other states, and its weight in the filled states and at the Fermi level depends much on the projection.", "These states are calculated without spin–orbit coupling, which would split Au 5d."], "structure": {"cell": {"a": 5.305, "b": 7.521, "c": 15.943}, "sites": [["La", "4g", 0, 0.2472, 0], ["La", "8l", 0, 0.2515, 0.3346], ["Cu", "2b", 0, 0.5, 0.5], ["Au", "2c", 0.5, 0.5, 0], ["Au", "4i", 0, 0, 0.1623], ["Au", "4j", 0.5, 0, 0.3321]], "relaxed_in": "r²SCAN", "starting_structure": "a calculated one from the Alexandria database"}, "values": {"filled_shells": {"La 5d": {"electrons_per_atom": 2.2, "centre_eV": -2.3, "lower_mark_eV": -5.2, "upper_mark_eV": -0.2}, "La 4f": {"electrons_per_atom": 0.2, "centre_eV": -1.95, "lower_mark_eV": -5.0, "upper_mark_eV": -0.1}, "Cu 3d": {"electrons_per_atom": 9.7, "centre_eV": -2.84, "lower_mark_eV": -3.0, "upper_mark_eV": -2.7}, "Au 5d": {"electrons_per_atom": 9.5, "centre_eV": -4.89, "lower_mark_eV": -5.3, "upper_mark_eV": -4.2}}, "states_at_the_fermi_level_per_eV_per_atom": 0.83, "mean_states_per_eV_per_atom_in_ranges_from_the_fermi_level": {"−1.5 to 0 eV": 0.61, "−0.3 to 0 eV": 0.77, "0 to 0.3 eV": 0.86, "0 to 1.5 eV": 1.32}, "shares_at_the_fermi_level_percent": {"La 5d": 64, "La 4f": 8, "Au 5d": 5, "Cu 3d": 1, "the rest": 22}, "states_at_the_fermi_level_per_eV_per_atom_of_its_element": {"La 5d": 1.06, "La 4f": 0.14, "Cu 3d": 0.11, "Au 5d": 0.1}}, "ground_state": {"method": "r²SCAN", "program": "our DFT code", "energy_above_hull_meV_per_atom": 64, "magnetic_order": "none"}, "notes_on_the_results": {"notes": ["Within 1.5 eV of the Fermi level the density of states, per eV and atom and averaged over about 0.1 eV, is highest (2.71) at the upper end of that range. Within 1.5 eV of the Fermi level it is lowest (0.25) at the lower end of that range."]}, "run_times": {"this_property": ["Our DFT code, r²SCAN single point with density of states (12 atoms, 7×7×7 k-mesh, 13×13×13 k-mesh for the density of states): 64 s on 16 vCPUs (AMD EPYC)."]}}